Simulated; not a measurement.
{"formula": "Rb2Ag2NpSe4", "space_group": "C2/m", "property": "relaxed structure and formation energy", "method": {"name": "r²SCAN+rVV10", "program": "dft", "known_error": "On compounds of Pa to Cm in our tests, with or without rVV10, it missed over 50 measured formation enthalpies by 0.07 to 0.08 eV per atom and 147 volumes by 2.2% on average."}, "notes": ["A learned potential took the relaxation's first steps, and DFT finished it. No distortion of lower symmetry was looked for, except any that an order of spins or orbitals brings, so the crystal may be unstable against one.", "The values with spin–orbit coupling rest on a further run, with no atom moved and the spins started along c. All the others leave it out. With Pa to Cm we haven't tested the coupling's effect on the formation energy against measurement, and it can differ much between functionals and between programs.", "The hull is built from a list of measured and predicted phases of these elements, in the same method. Most of those were relaxed by a learned potential and then loosely by DFT, which in a few left the potential's cell as it was.", "In our tests the cohesive energies of 22 transition metals missed by 0.4 eV per atom on average, and a compound carries its elements' errors in proportion.", "In our tests the cohesive energies of Th to Cm missed by up to 1 eV per atom.", "A label such as Se1 counts that element's sites, in the structure's order.", "The formation energy is relative to bcc Rb, fcc Ag, α-Np and trigonal Se.", "Our list of phases has no other structure of this formula, so none was compared.", "A partly filled 5f shell has several states in r²SCAN, and a calculation can end in one that is up to 0.1 eV per atom above the lowest, with another gap and another ranking of the magnetic orders.", "The moments on neptunium are the spins alone, without the orbital moment, which opposes the spin and is usually as large or larger. The real moments on neptunium, and their order, may be quite different, or they may vanish.", "Neptunium has no stable isotope, so this crystal is radioactive.", "r²SCAN+rVV10 can choose the wrong magnetic order, or give one to a crystal that really has none."], "values": {"formation_energy_eV_per_atom": -1.179, "energy_above_hull_meV_per_atom": 0, "cohesive_energy_eV_per_atom": 3.81, "band_gap_eV": 0.73, "gap_is_direct": false, "least_direct_gap_eV": 0.82, "density_g_per_cm3": 6.25, "volume_Å3_per_atom": 27.72, "magnetic_order": "antiferromagnetic", "kind_of_order_is_decided_in_this_method": true, "net_moment_μB_per_formula_unit": 0.0, "formation_energy_with_spin_orbit_eV_per_atom": -1.172, "band_gap_with_spin_orbit_eV": 0.67, "dimensions_of_bonding": 3, "is_polar": false, "nearest_neighbours_Å": {"Ag–Se": 2.63, "Np–Se": 2.84, "Rb–Se": 3.45}, "neighbours": {"Rb": "7 Se at 3.45 to 3.58 Å", "Ag": "4 Se (1 at 2.63, 2 at 2.69 and 1 at 2.76 Å) and 2 Ag at 2.92 Å [AgSe₄ tetrahedron, angles 104 to 115°]", "Np": "6 Se (2 at 2.84 and 4 at 2.89 Å) [NpSe₆ octahedron, angles 86 to 94°]", "Se1": "3 Ag (2 at 2.69 and 1 at 2.76 Å), 1 Np at 2.84 Å and 3 Rb (2 at 3.45 and 1 at 3.47 Å)", "Se2": "1 Ag at 2.63 Å, 2 Np at 2.89 Å and 4 Rb (2 at 3.56 and 2 at 3.58 Å)"}, "shortest_distances_of_other_pairs_Å": {"Ag–Np": 3.56, "Rb–Ag": 3.76, "Rb–Rb": 3.91}, "lowest_mixture_of_other_formulas": [{"formula": "RbAgNpSe3", "space_group": "Cmcm", "share_of_atoms": 0.444, "formation_energy_eV_per_atom": -1.324, "structure_is_by_analogy": true}, {"formula": "Rb2Ag4Se3", "space_group": "C2/m", "share_of_atoms": 0.333, "formation_energy_eV_per_atom": -0.612, "structure_is_by_analogy": true}, {"formula": "Rb2NpSe3", "space_group": "C2/m", "share_of_atoms": 0.222, "formation_energy_eV_per_atom": -1.604, "structure_is_from": "Alexandria"}], "energy_above_that_mixture_meV_per_atom": -30}, "structure": {"cell": {"a": 15.424, "b": 4.244, "c": 8.103, "beta": 109.83}, "sites": [["Rb", "4i", 0.1344, 0, 0.5702], ["Ag", "4i", 0.3176, 0, 0.0171], ["Np", "2a", 0, 0, 0], ["Se", "4i", 0.1919, 0, 0.192], ["Se", "4i", 0.4888, 0, 0.2341]], "relaxed_in": "r²SCAN+rVV10", "before_relaxation": {"source": "a calculated one from the Alexandria database", "space_group": "C2/m", "cell": {"a": 15.584, "b": 4.299, "c": 8.224, "beta": 109.28}, "sites": [["Rb", "4i", 0.1353, 0, 0.5726], ["Ag", "4i", 0.3195, 0, 0.0172], ["Np", "2a", 0, 0, 0], ["Se", "4i", 0.1905, 0, 0.1889], ["Se", "4i", 0.4904, 0, 0.2292]]}}, "notes_on_the_results": {"notes": ["Through its 4 Se, Ag shares edges with 2 Ag and 2 Np, and corners with 2 Ag (Ag–Se–Ag 104°) and 1 Np. Through its 6 Se, Np shares edges with 4 Ag and 2 Np, and corners with 2 Ag. That count leaves out Rb.", "Its gap is called direct or indirect in the zone of the magnetic cell, which is twice as large as the crystal's primitive cell and folds its bands. r²SCAN puts the filled 5f levels of neptunium too high and the empty ones too low, so the real gap may be much wider than r²SCAN's."]}, "run_times": {"relaxation_and_ground_state": ["The learned potential PET-OMat, first guess at the structure, which DFT may not use (9 atoms): 13 s on 4 vCPUs (AMD EPYC).", "r²SCAN+rVV10 single point, 5 runs (9 atoms, spin-polarised): from 82 s (60 k-points, light settings) to 1.9 min (36 k-points) on 4 vCPUs (Intel Xeon), summing to 7.9 min.", "r²SCAN+rVV10 single point, 7 runs (spin-polarised): from 21 s (18 atoms, 36 k-points, light settings) to 57 s (9 atoms, 192 k-points) on 16 vCPUs, summing to 5.0 min.", "r²SCAN+rVV10 single point (18 atoms, 80 k-points, spin-polarised): 15 min on 32 vCPUs (Intel Xeon).", "r²SCAN+rVV10 relaxation (9 atoms, 80 k-points, spin-polarised, 7 steps): 2.9 min on 16 vCPUs (Intel Xeon).", "r²SCAN+rVV10 relaxation (18 atoms, 48 k-points, spin-polarised, 5 steps): 13 min on 32 vCPUs (Intel Xeon).", "r²SCAN+rVV10 relaxation, with its SCF unconverged (18 atoms, 48 k-points, spin-polarised): 6.7 min on 16 vCPUs (Intel Xeon).", "r²SCAN+rVV10 single point with band energies, 4 runs (18 atoms, spin-polarised): from 5.3 min (80 k-points, bands at 15 k-points) to 6.6 min (80 k-points, bands at 161 k-points) on 16 vCPUs, summing to 24 min.", "r²SCAN+rVV10+SOC single point with band energies (18 atoms, 36 k-points, bands at 14 k-points): 6.3 min on 16 vCPUs (AMD EPYC).", "Together these used 27 vCPU-hours."]}}